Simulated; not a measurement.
{"formula": "Ba4Sb6O19", "space_group": "I23", "property": "point defect", "of": {"defect": "Fe on Sb's site"}, "method": {"name": "r²SCAN supercell at one k-point, searched from several starting structures in PBEsol, corrected for its size, and set against HSE06's band edges", "program": "VASP 6.6.1, with our DFT code for the band edges and the permittivity, and pydefect 0.10.1 for the correction", "known_error": "Twenty-nine levels of Ti to Cu, nearly all in tetrahedral semiconductors, were 0.2 eV from measured ones on average, but both in gaps of over 3.5 eV were 0.8 too high; formation energies were 0.5 eV off for Schottky and Frenkel pairs, nearly all in halides, and a like calculation of neutral oxygen vacancies was 0.8 eV off."}, "notes": ["Charges from +1 to −3 were calculated, in a supercell of 58 atoms whose images lie 9.6 Å apart. There, at one k-point, VASP relaxed 21 defect structures with PBEsol, and then, with r²SCAN, the best at each charge that the defect held. A relaxation stops, often at its first step in the second functional, once it is predicted to gain under 4 meV more in the first or 8 meV in the second, and that gain is counted. One that runs out of steps may have up to 50 meV left. The size correction (after Kumagai and Oba) uses a static permittivity of 10.2.", "The band edges are HSE06's, by our DFT code, 2.8 eV apart. Aligned by the mean electrostatic potential, HSE06's valence-band top lies 0.72 eV below r²SCAN's, and its conduction-band bottom 0.32 eV above r²SCAN's, whose gap is 1.74 eV with the supercell's settings. These values leave out spin–orbit coupling, which narrows the ground state's gap by 0.02 eV. Unless it is said below, a deep level stays put while those edges move, so its depth changes by that edge's shift.", "Only the nearest neighbours are listed, so longer bonds may be left out.", "The remaining notes are on the crystal's structure and ground state.", "The gap in r²SCAN is typically 20 to 30% too narrow, by our tests."], "caution": "Some of these results are doubtful; see the notes after them.", "structure": {"cell": {"a": 9.558}, "sites": [["Ba", "8c", 0.1518, 0.1518, 0.1518], ["Sb", "12e", 0.1596, 0.5, 0], ["O", "2a", 0, 0, 0], ["O", "12d", 0.363, 0, 0], ["O", "24f", 0.0179, 0.2907, 0.6575]], "relaxed_in": "r²SCAN", "starting_structure": "a calculated one from the Alexandria database"}, "values": {"stable_charges": null, "transition_levels": null}, "ground_state": {"method": "r²SCAN", "program": "our DFT code", "energy_above_hull_meV_per_atom": 0, "magnetic_order": "none"}, "notes_on_the_results": {"notes": ["The defect's levels aren't settled, since at a charge of 0 a run didn't finish or didn't settle.", "The study goes on without counting those runs of the defect, so none of the numbers below is settled. As the Fermi level rises through the gap, the defect's charge goes from 0 to −1, then −2. (0/−1) lies 1.13 eV above the valence-band top and 1.64 eV below the conduction-band bottom. (−1/−2) lies 1.72 eV above the valence-band top and 1.05 eV below the conduction-band bottom.", "At a charge of −2, with five unpaired electrons and 85% of the atoms' spin on one Fe, it has 6 O at 1.99 to 2.08 Å, where Sb had 6 O at 1.97 to 2.01 Å. At a charge of −1, with four unpaired electrons and 88% of the atoms' spin on one Fe, it has 6 O at 1.86 to 2.06 Å, where Sb had 6 O at 1.97 to 2.01 Å. At a charge of 0, with three unpaired electrons and 85% of the atoms' spin on one Fe, it has 6 O at 1.84 to 1.94 Å, where Sb had 6 O at 1.97 to 2.01 Å.", "Formation energy, not settled: 2.06 eV with the Fermi level in mid-gap (2.32 eV at the valence-band top and −0.38 eV at the conduction-band bottom), under the conditions of growth that favour the defect most, with chemical potentials, counted from the elements at 0 K, of −3.22 eV for Fe and −3.47 eV for Sb, in equilibrium with O₂ gas at 1000 K and 1 bar, solid BaSb₂O₆ from the Materials Project and solid Ba₂FeSbO₆ from Alexandria. Where the energy is below zero, the defect would form until it had moved the Fermi level.", "At a charge of 0 the defect can capture an electron from the conduction-band bottom, which frees 1.64 eV. Its luminescence isn't settled, since its levels aren't, so these numbers are only for information. The atoms then move, by 1.7 amu^½ Å in mass-weighted distance, and give 0.91 eV to phonons, so the emission peaks at 0.73 eV. Of that relaxation, 0.34 eV is the correction for the cell's size, mostly for the ions' polarisation beyond it. The motion and its forces are only those within the cell. By the forces that set off that motion, the phonons' mean energy is 79 meV, and so the Huang–Rhys factor is 12. That makes the band 0.63 eV wide at half its height in the cold, and 0.66 eV at 300 K. The two states' parabolas cross 0.15 eV up, which is the classical barrier to capture without light. Any error in HSE06's gap passes into these energies.", "At a charge of 0 at least one starting structure didn't settle, or rearranged the whole cell, and is left out. Where Fe has a partly filled d or f shell, its levels are less sure, since r²SCAN misplaces such a shell."]}, "run_times": {"this_property": ["Our DFT code, HSE06 single point (29 atoms, 3×3×3 k-mesh): 60 s on 16 vCPUs (Intel Xeon).", "Our DFT code, r²SCAN single point with band energies (29 atoms, 4×4×4 k-mesh, bands at 4 k-points): 27 s on 4 vCPUs (Intel Xeon).", "Our DFT code, r²SCAN DFPT Γ-point phonons, permittivity and Born charges with their ground state (29 atoms, 32 k-points, 32-point k-mesh for the field's response in a reduced basis): 14 min on 16 vCPUs (Intel Xeon).", "pydefect, finite-size charge corrections, 24 runs: 1 to 4 s each on 4 vCPUs (AMD EPYC), summing to 65 s.", "Its runs, timed or not, include those on the perfect crystal, and any on an element, but not those behind its hull of competing phases."]}}